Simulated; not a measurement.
{"formula": "GeSi7O16", "space_group": "P3_121", "property": "electronic permittivity and Born charges", "method": {"name": "HSE06 perturbation theory, with the ions held, on the structure from r²SCAN", "program": "dft", "known_error": "In our tests of HSE06 on 19 crystals without moments, the electronic permittivity was typically 2% from the measured one, and at worst 35% too low."}, "notes": ["The indices and the reflectance, at normal incidence, hold well below the gap and above the vibrations, and the polarisability is by Clausius and Mossotti's relation. A single permittivity is a mean over directions, and the single index and the reflectance follow from the mean electronic permittivity. The principal indices are listed lowest first, and the birefringence is their spread.", "Tensors have x along a and y in the plane of a and b, and a Born tensor is that of the atom at its site's listed position, with a row for each direction of the field. An element's sites are numbered in the structure's order.", "The structure's stability wasn't tested in HSE06.", "The remaining notes are on the crystal's structure and ground state.", "The gap in r²SCAN is typically 20 to 30% too narrow, by our tests."], "structure": {"cell": {"a": 9.863, "c": 10.869}, "sites": [["Ge", "3a", 0.2342, 0, "1/3"], ["Si", "3a", 0.7353, 0, "1/3"], ["Si", "3b", 0.236, 0, "5/6"], ["Si", "3b", 0.7286, 0, "5/6"], ["Si", "6c", 0.2319, 0.5015, 0.3364], ["Si", "6c", 0.2345, 0.501, 0.8372], ["O", "6c", 0.0569, 0.8515, 0.28], ["O", "6c", 0.0657, 0.3689, 0.7857], ["O", "6c", 0.0721, 0.3667, 0.2747], ["O", "6c", 0.0735, 0.8663, 0.7739], ["O", "6c", 0.1336, 0.7057, 0.6092], ["O", "6c", 0.1417, 0.7081, 0.1136], ["O", "6c", 0.2057, 0.6379, 0.3937], ["O", "6c", 0.2106, 0.6373, 0.8961]], "relaxed_in": "r²SCAN", "starting_structure": "an ordered model of a disordered alloy, made by putting other elements into a structure from the Materials Project or the Crystallography Open Database and relaxing it with the learned potential PET-OMat"}, "values": {"electronic_permittivity": 2.4, "refractive_index": 1.55, "principal_refractive_indices": [1.545, 1.545, 1.555], "birefringence": 0.009, "reflectance_below_the_gap": 0.046, "electronic_polarisability_Å3_per_formula_unit": 23.2, "electronic_permittivity_tensor": [[2.39, 0, 0], [0, 2.39, 0], [0, 0, 2.42]], "born_charges_e": [{"site": "Ge", "mean": 3.35, "tensor": [[3.02, 0, 0], [0, 3.6, -0.26], [0, 0.26, 3.42]]}, {"site": "Si1", "mean": 3.39, "tensor": [[3.05, 0, 0], [0, 3.65, -0.28], [0, 0.28, 3.47]]}, {"site": "Si2", "mean": 3.41, "tensor": [[3.07, 0, 0], [0, 3.66, -0.32], [0, 0.23, 3.52]]}, {"site": "Si3", "mean": 3.36, "tensor": [[3.0, 0, 0], [0, 3.57, -0.56], [0, 0.36, 3.52]]}, {"site": "Si4", "mean": 3.43, "tensor": [[3.05, -0.01, -0.01], [-0.01, 3.73, -0.32], [-0.02, 0.24, 3.52]]}, {"site": "Si5", "mean": 3.39, "tensor": [[3.04, 0, -0.03], [0.12, 3.71, -0.3], [0.11, 0.33, 3.42]]}, {"site": "O1", "mean": -1.66, "tensor": [[-1.28, -0.5, -0.38], [-0.35, -1.94, -0.75], [-0.19, -0.71, -1.76]]}, {"site": "O2", "mean": -1.66, "tensor": [[-1.34, -0.48, -0.27], [-0.53, -1.98, -0.63], [-0.33, -0.72, -1.67]]}, {"site": "O3", "mean": -1.71, "tensor": [[-1.33, -0.49, -0.34], [-0.45, -2.04, -0.73], [-0.26, -0.74, -1.77]]}, {"site": "O4", "mean": -1.7, "tensor": [[-1.34, -0.5, -0.32], [-0.46, -2.01, -0.7], [-0.27, -0.74, -1.75]]}, {"site": "O5", "mean": -1.7, "tensor": [[-2.26, -0.06, 0.76], [-0.03, -1.11, 0.08], [0.8, 0.16, -1.73]]}, {"site": "O6", "mean": -1.71, "tensor": [[-2.32, -0.09, 0.74], [-0.02, -1.09, 0.05], [0.74, 0.15, -1.74]]}, {"site": "O7", "mean": -1.71, "tensor": [[-1.33, 0.53, 0.33], [0.45, -2.05, -0.7], [0.25, -0.71, -1.74]]}, {"site": "O8", "mean": -1.72, "tensor": [[-1.33, 0.5, 0.33], [0.45, -2.09, -0.75], [0.27, -0.79, -1.76]]}]}, "ground_state": {"method": "r²SCAN", "program": "dft", "energy_above_hull_meV_per_atom": 13, "magnetic_order": "none"}, "run_times": {"this_property": ["HSE06 single point (72 atoms, 9 k-points): 65 s on 16 vCPUs (AMD EPYC).", "HSE06 DFPT permittivity and Born charges with their ground state (72 atoms, 9 k-points): 20 min on 32 vCPUs (AMD EPYC).", "Together these used 11 vCPU-hours."]}}